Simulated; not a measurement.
{"formula": "InTe2", "space_group": "C2/m", "property": "optical response and colour of a metal", "method": {"name": "r²SCAN+rVV10", "program": "dft", "known_error": "In our tests on 21 metals, its reflectance near 633 nm missed the measured one by 4 percentage points in the median, but by 19 to 28 in copper, TiN and AuAl₂, and in an earlier test by 38 in VN."}, "notes": ["The spectrum is that of independent particles, without local fields or spin–orbit coupling. The free electrons' damping isn't calculated, but taken as 0.1 eV. The transitions between bands are smeared by 0.1 eV, and their lifetimes, which would smooth peaks and dips, are left out.", "A reflectance is a flat surface's at normal incidence, and the colour is that of its mirror reflection in daylight. They and ε are means over polarisations. The film is free-standing and has that mean ε, and the sunlight is AM1.5G. The sphere is far smaller than the wavelength, and a value for a range is a mean over photon energy.", "Local fields would change ε most for light polarised perpendicular to its layers."], "caution": "Some of these results are doubtful; see the notes after them.", "values": {"unscreened_plasma_energy_of_free_electrons_eV": null, "polarisation_of_plasmon_and_onset": "none, as they are those of the mean ε", "lowest_plasmon_eV": null, "interband_onset_eV": 0.45, "reflectance_percent": {"450 nm": 44, "550 nm": 44, "633 nm": 42, "650 nm": 43}, "permittivity_at_633_nm": {"ε1": 13, "ε2": 12}, "interband_ε2": {"0.5 eV": 2.0, "0.75 eV": 7.7, "1 eV": 8.2, "1.25 eV": 14, "1.5 eV": 11, "2 eV": 12, "3 eV": 14, "5 eV": 11}, "colour_CIELAB": {"L*": 72, "a*": -2, "b*": 0, "C*": 2}, "sunlight_absorbed_by_an_opaque_piece_percent": 57, "daylight_through_a_10_nm_film_percent": 27, "width_of_hyperbolic_range_eV": 0.0, "absorption_of_a_small_sphere_in_water_um2_per_um3": {"400 to 700 nm": 11, "700 to 1350 nm": 3.0}, "mean_interband_ε2_from_800_to_2500_nm": 9.1}, "structure": {"cell": {"a": 7.838, "b": 4.217, "c": 11.866, "beta": 94.67}, "sites": [["In", "4i", 0.0116, 0, 0.2472], ["Te", "4i", 0.3199, 0, 0.874], ["Te", "4i", 0.3913, 0, 0.4034]], "relaxed_in": "r²SCAN+rVV10", "starting_structure": "a calculated one from the Alexandria database"}, "ground_state": {"method": "r²SCAN+rVV10", "program": "dft", "energy_above_hull_meV_per_atom": 81, "magnetic_order": "none"}, "notes_on_the_results": {"notes": ["In this method it is a semimetal, whose few free carriers depend on how the Fermi level is smeared. Their plasma energy comes out about 0.5 eV (0.6 along b, 0.5 at 11° from c and 0.2 at 15° from a), which is too rough to count as a value, and the plasmon gets none either.", "Up to 8 eV, the mean ε₂ of the transitions between bands has local peaks of 13 at 1.3 eV, 18 at 2.4 eV and 11 at 4.7 eV. It first reaches 1 at 0.45 eV.", "At 633 nm, depending on the polarisation, the reflectance runs from 38 to 45%, a contrast of 7 points.", "The absorption of a small sphere of it in water has no strong, clear peak between 0.5 and 5 eV, but rises to 45 μm² per μm³ by 5 eV. The sphere's plasmon needs ε₁ near −3.5 and a small ε₂.", "From 2.86 eV to 5.20 eV, ε₁ is negative for one polarisation and positive for another. But to count as hyperbolic it has to be larger in size than ε₂ in both, and no such range is 0.05 eV wide. Within that stretch it comes nearest at 3.84 eV, where ε is −2.9 + 9.5i at 25° from c and 5.2 + 7.2i along b.", "The remaining notes are on the crystal's structure and ground state.", "The ground state's bands, in r²SCAN+rVV10, touch or overlap only slightly, and that functional can close a real gap."]}, "run_times": {"this_property": ["r²SCAN+rVV10 single point with independent-particle optics (6 atoms, 300 k-points, 53 empty bands): 49 min on 4 vCPUs (AMD EPYC)."]}}